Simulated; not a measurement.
{"formula": "HfBe", "space_group": "Cmcm", "property": "surface energy and work function", "of": {"face": "(0 1 0)", "termination": "Hf, with Be at 0.90 Å beneath it as cut"}, "method": {"name": "r²SCAN on a slab", "program": "dft", "known_error": "In our r²SCAN tests on four faces of Fe and Ni, work functions were 0.25 to 1.0 eV too low, and Fe's mean surface energy matched measurement; other magnets' are untested."}, "notes": ["The slab was started in the crystal's magnetic order, and no other was tried at the face.", "The surface stress is rough: in our test on one face of a metal, it went from 0.8 to 1.9 N/m with the mesh and the thickness.", "The cut breaks 32.3 Hf–Hf (3.20 Å) and 16.2 Hf–Be (2.90 Å) bonds per nm², for the two new faces together.", "The slab is bare and stoichiometric. A learned potential (PET-OMat) chose its cut and starting positions, from which r²SCAN relaxed it. A reconstruction may have been missed, and no other thickness was tried.", "The values leave out spin–orbit coupling.", "The remaining notes are on the crystal's structure and ground state.", "A real form can lie above another if it is made at high pressure or temperature. DFT can also misrank two forms, as r²SCAN puts rutile above anatase, and hcp Co above bcc."], "caution": "The crystal's structure or ground state is in some doubt; see the notes after the results.", "structure": {"cell": {"a": 3.317, "b": 10.032, "c": 3.729}, "sites": [["Hf", "4c", 0, 0.1503, 0.25], ["Be", "4c", 0, 0.439, 0.25]], "relaxed_in": "r²SCAN", "starting_structure": "a calculated one from the Materials Project", "slab": {"atoms": 12, "thickness_A": 15.0, "surface_cell": {"a": 3.32, "b": 3.73, "gamma": 90.0}}}, "values": {"surface_energy_J_per_m2": 1.78, "work_function_eV": 3.39, "tensile_surface_stress_averaged_over_directions_N_per_m": 2.0, "outer_atoms_move_out_from_slab_middle_A": {"Hf": -0.14}}, "ground_state": {"method": "r²SCAN", "program": "dft", "energy_above_hull_meV_per_atom": 45, "magnetic_order": "ferromagnetic", "kind_of_order_is_decided_in_this_method": false}, "notes_on_the_results": {"notes": ["The remaining notes are on the crystal's structure and ground state.", "Another structure of this formula, one built by analogy in space group Pm-3m, lies 7 meV per atom below the crystal.", "The magnetic order is undecided, since the lowest states are too close to rank with confidence. DFT often gives a metal weak moments that the real one lacks, so this one's may not be real."]}, "run_times": {"this_property": ["The learned potential PET-OMat, first guess at the structure, which DFT may not use (4 atoms): 8 s on 4 vCPUs (Intel Xeon).", "The learned potential PET-OMat, screening and relaxations of candidate slabs, 3 runs (at most 96 atoms): from 18 s (1 face) to 1.9 min (12 faces) on 16 vCPUs (AMD EPYC), summing to 2.8 min.", "r²SCAN relaxation in a fixed cell, 4 runs (spin-polarised, cell with vacuum): from 23 s (12 atoms, 110 k-points, 4 steps) to 52 s (16 atoms, 70 k-points, 5 steps) on 16 vCPUs, summing to 2.8 min.", "r²SCAN single point, 6 runs (spin-polarised): from 28 s (4 atoms, 5,202 k-points) to 1.8 min (16 atoms, 165 k-points, cell with vacuum) on 16 vCPUs, summing to 5.2 min.", "Together these used 2.9 vCPU-hours.", "These runs were for 3 cuts of its faces together."]}}